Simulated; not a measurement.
{"formula": "VB", "space_group": "I4_1/amd", "property": "orbital make-up of the electronic states", "method": {"name": "r²SCAN, with Löwdin's projections of the states", "program": "our DFT code", "known_error": "In our tests on 61 crystals, our DFT code and VASP agreed within 0.05 eV on a centre and 1 point on a share nine times in ten, but another choice of orbitals often changes a share by 10 to 60% of itself, and typically moves a centre by 0.1 eV, or by 0.3 for an early metal's d and 0.7 for a metal's p."}, "notes": ["Our DFT code projects the states on free atoms' orbitals, made orthogonal by Löwdin's method, and our own script averages over energy, so counts and shares are approximate.", "A shell's centre is the mean energy of the middle 80% of its filled states, over all its element's atoms, and its marks are the means around their 10% and 90% points. Its count includes its share of the bonds, so a formally empty shell has one too.", "Energies are from the Fermi level, and states are counted down to −17 eV. A shell may have gaps between its marks, so its centre is a mean and needn't be a level. Weight in a distant band can pull a mark far out, and the centre too.", "Densities of states are of both spins, and are converged to about 5%, except beside narrow peaks and in dips. Those at the Fermi level are averaged over about 0.1 eV, so beside a steep edge they take in its tail.", "The rest of the states lies in shells that aren't named, such as most elements' outer s, or in no orbital, as between the atoms. Most metals' empty p shells aren't projected on, so their neighbours' counts and shares take in part of that weight."], "values": {"filled_shells": {"V 3d": {"electrons_per_atom": 3.9, "centre_eV": -2.54, "lower_mark_eV": -6.0, "upper_mark_eV": -0.7}, "B 2p": {"electrons_per_atom": 2.6, "centre_eV": -4.59, "lower_mark_eV": -9.0, "upper_mark_eV": -2.3}}, "states_at_the_fermi_level_per_eV_per_atom": 0.32, "mean_states_per_eV_per_atom_in_ranges_from_the_fermi_level": {"−1.5 to 0 eV": 0.36, "−0.3 to 0 eV": 0.23, "0 to 0.3 eV": 0.42, "0 to 1.5 eV": 0.47}, "shares_at_the_fermi_level_percent": {"V 3d": 92, "B 2p": 6, "the rest": 2}, "states_at_the_fermi_level_per_eV_per_atom_of_its_element": {"V 3d": 0.59, "B 2p": 0.039}}, "structure": {"origin_choice": 2, "cell": {"a": 2.988, "c": 16.054}, "sites": [["V", "8e", 0, 0.25, 0.0743], ["B", "8e", 0, 0.25, 0.2189]], "relaxed_in": "r²SCAN", "starting_structure": "a guess, made by putting other elements into another crystal's structure, and relaxing or resizing it with learned potentials"}, "ground_state": {"method": "r²SCAN", "program": "our DFT code", "energy_above_hull_meV_per_atom": 11, "magnetic_order": "none"}, "notes_on_the_results": {"notes": ["Within 1.5 eV of the Fermi level the density of states, per eV and atom and averaged over about 0.1 eV, is highest (0.78) at the upper end of that range. Within 1.5 eV of the Fermi level it is lowest (0.20) at −0.25 eV.", "The remaining notes are on the crystal's structure and ground state.", "The crystal lies 11 meV per atom above another structure of this formula, a measured one (COD 2107291) in space group Cmcm."]}, "run_times": {"this_property": ["Our DFT code, r²SCAN single point with density of states (8 atoms, 12×12×12 k-mesh, 22×22×22 k-mesh for the density of states): 13 s on 16 vCPUs (AMD EPYC)."]}}